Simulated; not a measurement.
{"formula": "BaPbIn2Br6", "space_group": "R3", "property": "effective masses", "method": {"name": "r²SCAN+rVV10 without spin–orbit coupling or phonons, as the bare bands' conductivity masses, averaged over each edge's carriers at 300 K", "program": "The DFT code and BoltzTraP2 26.3.1", "known_error": "Without spin–orbit coupling, masses in compounds of Tl, Pb, Bi, Po or At can be far off, and in our tests on two lead chalcogenides were about four times the measured ones or more."}, "notes": ["A carrier's mass is the harmonic mean over directions.", "The distance to the next band is the least at one k-point, among the states within 0.1 eV of the edge.", "Spin–orbit coupling on its heavy atoms can change the masses markedly.", "Coordinates of k are in the reciprocal axes of the conventional cell.", "The remaining notes are on the crystal's structure and ground state.", "Without spin–orbit coupling, the gap in r²SCAN+rVV10 of a halide of Tl or Pb is typically about 10% too narrow.", "With spin–orbit coupling a gap in r²SCAN+rVV10 is usually too narrow, so it needn't be nearer the real one than the gap without."], "caution": "The crystal's structure or ground state is in some doubt; see the notes after the results.", "values": {"electron_mass_mₑ": 0.96, "electron_masses_by_direction_mₑ": {"in the ab plane": 1.8, "along c": 0.5}, "electron_density_of_states_mass_mₑ": 1.1, "effective_density_of_conduction_states_at_300_K_per_cm3": 2.9e+19, "conduction_bottom_at": "zone-boundary point k = (0, 0, 1.5)", "distance_to_the_next_conduction_band_eV": 0.93, "hole_mass_mₑ": 1.9, "hole_masses_by_direction_mₑ": {"in the ab plane": 1.7, "along c": 2.3}, "hole_density_of_states_mass_mₑ": 2.1, "effective_density_of_valence_states_at_300_K_per_cm3": 7.6e+19, "valence_top_at": "zone-boundary point k = (0, 0, 1.5)", "distance_to_the_next_valence_band_eV": 0.08}, "structure": {"cell": {"a": 8.561, "c": 16.501}, "sites": [["Ba", "3a", 0, 0, 0], ["Pb", "3a", 0, 0, 0.4863], ["In", "3a", 0, 0, 0.2341], ["In", "3a", 0, 0, 0.7345], ["Br", "9b", 0.0746, 0.6902, 0.5294], ["Br", "9b", 0.0847, 0.4048, 0.0295]], "relaxed_in": "r²SCAN+rVV10", "starting_structure": "a calculated one from the Alexandria database"}, "ground_state": {"method": "r²SCAN+rVV10", "program": "dft", "energy_above_hull_meV_per_atom": 91, "magnetic_order": "none"}, "notes_on_the_results": {"notes": ["The remaining notes are on the crystal's structure and ground state.", "The crystal's relaxation moved far from the starting structure."]}, "run_times": {"this_property": ["r²SCAN+rVV10 single point with band energies, 3 runs (10 atoms, 3×3×3 k-mesh): from 7 s (bands at 3 k-points) to 13 s (bands at 30 k-points) on 4 vCPUs (Intel Xeon), summing to 27 s.", "r²SCAN+rVV10 single point with band energies, 4 runs (10 atoms, 3×3×3 k-mesh): from 15 s (bands at 145 k-points) to 28 s (bands at 320 k-points) on 16 vCPUs (Intel Xeon), summing to 90 s.", "BoltzTraP2, band interpolation and Boltzmann transport (10 atoms, 3 bands, 277 irreducible k-points): 7 s on 4 vCPUs (AMD EPYC).", "Together these used 26 vCPU-minutes."]}}